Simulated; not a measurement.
{"material": "amorphous Ga₀.₆Zr₀.₄O₁.₂₄N₀.₃₁ on Si", "family": "amorphous insulators on silicon, germanium and other cubic channels", "design": {"channel": "Si", "host": "Ga", "guest": "Zr", "share": 0.4, "nitrogen": 0.2}, "what": "band alignment of amorphous Ga₀.₆Zr₀.₄O₁.₂₄N₀.₃₁ and Si(001), as the mean of 10 stacks", "method": "A stack is periodic, with two abrupt interfaces on Si(001), and has no native oxide, interlayer, hydrogen or fixed charge. The insulator has just enough extra anions to take the electrons of the faces' cut bonds. The insulator was melted and quenched between the faces by the learned potential PET-MAD, with every mass set to 25 u, under restraints that keep the channel whole, its back bonds free of anions, the anions apart and the film unpolarised. Then r²SCAN relaxed it for up to about eight steps at one k-point, with the channel's inner planes held, and lined up the two sides by the potentials at their atoms. The insulator's edges are medians over 6 cells of the glass alone, which PET-MAD quenched and r²SCAN relaxed. They are from PBE0 with 1/ε∞ of exact exchange, in one snapshot of PET-MAD's zero-point and 300 K vibrations. The channel's edges are HSE06's at r²SCAN's lattice, with the valence edge raised as spin–orbit coupling raises r²SCAN's. The code is our DFT code, but for the channel's lattice and spin–orbit shift and the glass's ε∞, which are VASP's. The optical permittivity is from r²SCAN in VASP.", "check_against_measurements": {"summary": "This method failed its check, against internal photoemission from one group on 12 channels and photoemission from seven groups on silicon. Between channels, a change in the insulator's conduction edge over the channel's valence edge was 0.68 eV off (root mean square), where 0.5 was allowed and predicting no change gives 0.70. A change of insulator was 0.69 eV off for electrons, against 0.64, and 0.87 for holes, against 0.92. Without silica, both were about twice as far off as predicting no change. Against internal photoemission, the conduction edges of insulators other than silica lay 0.5 eV too low on silicon, on average, and 0.5 eV too high on germanium. Barriers for holes were 0.7 eV too high on average, and Al₂O₃'s and HfO₂'s on silicon 0.9 to 2.3 eV too high. Nine of the alloy channels weren't compared, SiGe among them. The channel's gap, which the barrier for electrons subtracts, is unchecked, as are the density, the permittivity and the bonds.", "properties": {}}, "caveats": ["The potential feels no long-range field, and it sets where the ions near the interface end up, and so the interface's dipole. Melting eight pairs again in r²SCAN moved their mean barriers by up to 0.7 eV, and the standard errors leave that out.", "A stack has a gap if r²SCAN gives it over 0.3 eV at its one k-point. The others are averaged in, and the mean is unsound if they are the majority.", "By our own rule, a cell is partly crystallised if its cations' strongest Bragg peak is over half a perfect crystal's. Glassy ones have 0.15 to 0.4 of it, and some lie between.", "The hybrid's gaps of these glasses can miss those of real films by about 2 eV either way. Silica's is 9.9 eV against a measured 8.9 (Afanas'ev and Stesmans, 2000)."], "percent_of_stacks_with_a_gap": 60.0, "channel_gap_ev": 1.117, "values": {"electron_barrier_ev": 0.492, "hole_barrier_ev": 2.775, "insulator_gap_ev": 4.384, "density_g_cm3": 5.102, "optical_permittivity": 4.269}, "standard_errors_of_sampling": {"electron_barrier_ev": 0.155, "hole_barrier_ev": 0.152, "insulator_gap_ev": 0.095, "density_g_cm3": 0.098, "optical_permittivity": 0.071}, "standard_deviation_between_stacks_ev": 0.448, "with_the_glass_edges_from": {"r2scan": {"electron_barrier_ev": 0.031, "hole_barrier_ev": 1.947}, "hse06": {"electron_barrier_ev": 0.361, "hole_barrier_ev": 2.549}, "dielectric_dependent_pbe0_at_rest": {"electron_barrier_ev": 0.669, "hole_barrier_ev": 2.872}}, "partly_crystallised_but_counted_with_the_rest": {"stacks": "0 of 10", "cells_of_the_glass": "0 of 6"}, "definitions": "The barrier for holes is the channel's valence edge less the insulator's, and that for electrons is the insulator's conduction edge less the channel's. By our own rule, the glass's valence edge passes over one filled level for every 20 anions, which in oxides usually puts it 0.2 to 0.7 eV under the highest, and with nitrogen can put it further. Its conduction edge passes over up to as many empty levels that are spread over fewer than ten atoms.", "run_times": ["r²SCAN and HSE06 on the channel's crystal in our DFT code (8 atoms): 26 s on 16 vCPUs (Intel Xeon).", "melt, quench and vibrations of the glass with PET-MAD, 6 runs (115 atoms): 1,080 to 1,860 s each on 4 vCPUs (Intel Xeon).", "r²SCAN relaxation of the glass in our DFT code, 6 runs (115 atoms): 143 to 589 s each on 16 vCPUs (AMD EPYC, Intel Xeon).", "levels of the glass in our DFT code, once with HSE06 and twice with dielectric-dependent PBE0, 6 runs (115 atoms): 314 to 599 s each on 16 vCPUs (AMD EPYC, Intel Xeon).", "melt and quench of the insulator on the channel with PET-MAD, 10 runs (230 atoms): 1,176 to 1,352 s each on 16 vCPUs (AMD EPYC, Intel Xeon).", "r²SCAN relaxation of the stack in our DFT code, 10 runs (230 atoms): 109 to 415 s each on 16 vCPUs (AMD EPYC, Intel Xeon)."]}